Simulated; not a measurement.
{"formula": "NaBr", "space_group": "Fm-3m", "property": "the optical frequencies, with the atoms that move in each", "method": {"name": "lattice dynamics at Γ, starting from the crystal as relaxed in B3LYP", "program": "our DFT code", "run_in": "B3LYP", "as_run": ["Our DFT code calculated the vibrations at Γ by perturbation theory in B3LYP, for the relaxed crystal."], "in_general": "The harmonic frequencies at the zone centre of the primitive cell are calculated in the ground state's own method and magnetic order, for a metal or an insulator. They leave out the longitudinal shift, anharmonicity and the rest of the zone, so they can't show that a crystal is stable. Against 15 or more crystals' measurements, r²SCAN's and HSE06's highest frequency was typically 2 or 3% off, more if soft. Our DFT code gives the force constants, or VASP the forces on displaced atoms, from which our own scripts take them. The scripts impose the crystal's symmetry and the acoustic sum rule, and find the modes."}, "notes": ["Our DFT code calculated the vibrations at Γ by perturbation theory in B3LYP, for the relaxed crystal."], "values": {"lowest_optical_vibration_at_Γ_in_cm⁻¹": 115, "highest_vibration_at_Γ_without_the_longitudinal_shift_in_cm⁻¹": 115}, "structure": {"cell": {"a": 6.054}, "sites": [["Na", "4a", 0, 0, 0], ["Br", "4b", 0.5, 0.5, 0.5]], "relaxed_in": "B3LYP", "starting_structure": "a measured one from the Crystallography Open Database"}, "notes_on_the_results": {"notes": ["Optical vibrations at Γ in cm⁻¹: 115 (×3). Its kinetic energy is 78% Na and 22% Br. In a polar crystal these are the transverse frequencies.", "Each element's frequency in cm⁻¹, if one of its atoms moved in every primitive cell, all in step, with the other atoms held, as a root mean square over sites and directions: Na 102 and Br 54. The root mean square of all the frequencies at Γ, with the three acoustic ones as zero, is 81 cm⁻¹."]}, "run_times": {"this_calculation": ["Our DFT code, B3LYP DFPT Γ-point phonons with their ground state (2 atoms, 6×6×6 k-mesh): 13 s on 16 vCPUs (Intel Xeon)."]}}